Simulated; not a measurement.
{"formula": "RbCaLaCl6", "space_group": "P-31c", "property": "spin–orbit splittings at the band edges", "method": {"name": "r²SCAN with spin–orbit coupling", "program": "dft", "known_error": "In our tests on 11 semiconductors with no atom heavier than tellurium, r²SCAN's split-off energies were typically 5% under the measured ones (in Carrier and Wei, arXiv:cond-mat/0403409), while its gaps are usually too narrow, and its spin splittings have had only one test against measurement (Sakano et al., arXiv:1205.3005)."}, "notes": ["The bands, and so the gap, were made self-consistent with spin–orbit coupling, with no atom moved.", "The crystal has an inversion, which with time reversal keeps every level twofold, so no band's spins are split.", "Coordinates of k are in the reciprocal axes of the conventional cell.", "The remaining notes are on the crystal's structure and ground state.", "The gap of a halide in r²SCAN+rVV10 is typically 25 to 35% too narrow, by our tests."], "values": {"r²SCAN_gap_without_the_coupling_eV": 5.3, "r²SCAN_gap_with_the_coupling_eV": 5.22, "valence_top_at": "near k = (0.25, 0, 0)", "conduction_bottom_at": "Γ", "valence_spin_splitting_meV": 0, "valence_spin_splitting_coefficient_α_eV_Å": 0, "conduction_spin_splitting_meV": 0, "conduction_spin_splitting_coefficient_α_eV_Å": 0}, "structure": {"cell": {"a": 7.283, "c": 13.243}, "sites": [["Rb", "2b", 0, 0, 0], ["Ca", "2c", "1/3", "2/3", 0.25], ["La", "2d", "2/3", "1/3", 0.25], ["Cl", "12i", 0.0067, 0.3775, 0.1338]], "relaxed_in": "r²SCAN+rVV10", "starting_structure": "a calculated one from the Alexandria database"}, "ground_state": {"method": "r²SCAN+rVV10", "program": "dft", "energy_above_hull_meV_per_atom": 74, "magnetic_order": "none"}, "notes_on_the_results": {"notes": ["Without the coupling, neither edge is a threefold level that lies clear of the other bands, so no split-off energy is given."]}, "run_times": {"this_property": ["r²SCAN single point, 2 runs (18 atoms): 13 s (32 k-points) and 27 s (75 k-points) on 4 vCPUs.", "r²SCAN single point with band energies, 2 runs (18 atoms, 32 k-points): 9 s (bands at 26 k-points) and 12 s (bands at 27 k-points) on 16 vCPUs (AMD EPYC).", "r²SCAN+SOC single point with band energies (18 atoms, 32 k-points, with a search for the band edges over many further k-points): 17 s on 16 vCPUs (AMD EPYC).", "Together these used 13 vCPU-minutes."]}}